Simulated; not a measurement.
{"formula": "KCuF3", "space_group": "I4/mcm", "property": "relaxed structure and ground state", "method": {"name": "BEEF-vdW", "program": "VASP 6.6.1", "in_general": "The crystal is relaxed with density functional theory in VASP, a plane-wave PAW code, using BEEF-vdW, a nonlocal van der Waals functional that was trained on molecules, solids and surfaces, with spin. DFT starts from a learned potential's guess (PET-MAD or PET-OMat) where that lies near the starting structure, and from the starting structure too where the guess goes far. A few collinear magnetic orders are tried wherever a moment survives, and the relaxation keeps the starting symmetry unless such an order lowers it. All this is at 0 K, for perfectly ordered crystals, without zero-point energy, spin–orbit coupling or a Hubbard U. VASP gives the energies, forces and stresses, and our own optimiser moves the atoms and the cell, with the stress corrected for the finite cutoff."}, "values": {"volume_Å3_per_atom": 14.89, "density_g_per_cm3": 3.56, "formation_energy_eV_per_atom": -2.223, "band_gap_eV": 0.68, "least_direct_gap_eV": 0.7, "magnetic_order": "antiferromagnetic", "net_spin_moment_μB_per_formula_unit": 0.0, "largest_atomic_spin_moment_μB": 0.62}, "structure": {"cell": {"a": 6.103, "c": 7.997}, "sites": [["K", "4a", 0, 0, 0.25], ["Cu", "4d", 0, 0.5, 0], ["F", "4b", 0, 0.5, 0.25], ["F", "8h", 0.222, 0.722, 0]], "relaxed_in": "BEEF-vdW", "starting_structure": "a measured one from the Crystallography Open Database", "before_relaxation": {"space_group": "I4/mcm", "cell": {"a": 5.86, "c": 7.853}, "sites": [["K", "4a", 0, 0, 0.25], ["Cu", "4d", 0, 0.5, 0], ["F", "4b", 0, 0.5, 0.25], ["F", "8h", 0.223, 0.723, 0]]}}, "measured": ["Measured at an unlisted temperature: a = 5.860 Å and c = 7.853 Å (Physics and Chemistry of Minerals 23, 141, 1996; COD 9006349). The relaxed volume is 10.4% larger. In the measured cell, the relaxed fractional coordinates put every atom within 0.01 Å of its measured place."], "notes_on_the_results": {"notes": ["Relaxed KCuF₃: space group I4/mcm, 10 atoms in the primitive cell, 14.89 Å³ per atom, 3.56 g/cm³", "Neighbours: K has 12 F (8 at 2.95 and 4 at 3.05 Å) [KF₁₂ cuboctahedron]. Cu has 6 F (2 at 1.92, 2 at 2.00 and 2 at 2.40 Å) [CuF₆ octahedron, uneven bonds]. F1 has 2 Cu at 2.00 Å (180° apart) and 4 K at 3.05 Å. F2 has 2 Cu at 1.92 and 2.40 Å (180° apart) and 4 K at 2.95 Å. The shortest K–Cu distance is 3.65 Å, K–K 4.00 Å and Cu–Cu 4.00 Å.", "Formation energy: −2.223 eV per atom, from bcc K (space group Im-3m), fcc Cu (space group Fm-3m) and F₂ molecules.", "Magnetism: antiferromagnetic, with no net moment. Spins are opposed in all of the Cu–Cu pairs at 4.00 Å and in none at 4.32 Å. The spins form alternating (001) layers, 4.0 Å apart. The pairs that F bridges at over 140° are Cu–F–Cu at 4.00 Å (180°), all opposed; and Cu–F–Cu at 4.32 Å (180°), all parallel. The moments within atomic spheres, whose radii are about 0.4 of each atom's shortest bond and so grow with it, are Cu ±0.62, F2 ±0.07 μB.", "This is the lowest state found from eight collinear starts. On the structure relaxed from parallel spins, rougher runs with fewer k-points give the states these energies in meV per Cu, by the share of Cu–Cu pairs that are opposed: this order (all at 4.09 Å and none at 4.20 Å), −52; all at 4.09 Å and half at 4.20 Å, −33; half at 4.09 Å and half at 4.20 Å, −24; all at 4.09 Å and all at 4.20 Å, −17.5; parallel, 0. With each relaxed and with the full k-points, this state lies 79 meV per Cu below parallel spins. The list leaves out further states, from −8.9 up. In the list, the states at −33 and 0 are metals.", "Band gap (BEEF-vdW): 0.68 eV, indirect. The least direct gap is 0.70 eV. That is in the zone of the magnetic cell, which is twice as large as the crystal's primitive cell and folds its bands."]}, "run_times": {"this_calculation": ["VASP, BEEF-vdW single point, 7 runs (10 atoms): from 32 s (5×5×5 k-mesh, light settings) to 3.6 min (7×7×7 k-mesh, spin-polarised) on 16 vCPUs, summing to 11 min.", "VASP, BEEF-vdW single point, 6 runs (20 atoms, spin-polarised): from 2.0 min (54 k-points, light settings) to 3.6 min (64 k-points, light settings) on 32 vCPUs (AMD EPYC), summing to 16 min.", "The learned potential PET-OMat, finite-difference Hessian to precondition DFT's relaxation, 2 runs: 9 s (10 atoms) and 11 s (20 atoms) on 4 vCPUs (AMD EPYC).", "VASP, BEEF-vdW relaxation (10 atoms, 144 k-points, spin-polarised, 6 steps): 11 min on 16 vCPUs (AMD EPYC).", "VASP, BEEF-vdW relaxation (20 atoms, 36 k-points, spin-polarised, 4 steps): 5.9 min on 32 vCPUs (AMD EPYC).", "VASP, BEEF-vdW single point with band energies (20 atoms, 64 k-points, bands at 80 k-points, spin-polarised): 8.4 min on 32 vCPUs (AMD EPYC).", "Together these used 22 vCPU-hours."]}}